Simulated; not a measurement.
{"reaction": "InMe(NH2)2 → In(NH2)2 + Me", "what": "Loss of Me from diamido(methyl)indium as a radical, in the gas", "ligands": {"Me": "methyl", "NH2": "amido"}, "about": "Each species is calculated as one uncharged molecule in vacuum, in its lowest form found, whatever its form in a real solid, liquid or vapour. Molecules are chosen to fill series, and some have never been made.", "series": ["Loss of Me from MMe(NH2)2 as a radical, in the gas", "Loss of X from In(NH2)2X as a radical, in the gas", "Loss of Me from InMeZ2 as a radical, in the gas", "Loss of Me from InMeₙ(NH2)₃₋ₙ as a radical, in the gas"], "method": {"program": "The DFT code, in Gaussian basis sets, with all electrons and scalar relativity (X2C).", "structures": "Shapes, conformers and spins were searched with the learned potential OrbMol-v2. The lowest few of each spin were then relaxed in PBE0-D3(BJ), which also gave the harmonic vibrations. That used x2c-TZVPPall on C and H, and the energies' basis on other atoms.", "energies": "Single points on those structures, each with a search for lower electronic states, in x2c-TZVPPall (quadruple zeta from K on) with added diffuse functions, and with no counterpoise correction. Open shells are unrestricted, and so is a singlet where that lowers it. Each species has the spin that is lowest in ωB97M-V, which is the main method. ωB97M(2) is a double hybrid.", "CCSD(T)": "On restricted Hartree–Fock orbitals, in x2c-TZVPPall, plus MP2's change on going to x2c-QZVPPall with added diffuse functions. Hf to Hg instead have cc-pwCVTZ-PP and cc-pwCVQZ-PP, with core potentials. The valence is correlated, with any shells just under it, and the rest is frozen. It isn't extrapolated to a complete basis.", "thermal_terms": "An ideal gas at 1 bar, of rigid rotors with PBE0-D3(BJ)'s unscaled harmonic vibrations. The entropy of modes under about 100 cm⁻¹ is damped by Grimme's formula. Only one conformer counts, so entropies and free energies of floppy molecules are rough. All the methods share these terms, and the spin–orbit shift.", "charges_and_bond_orders": "Intrinsic charges and spin populations come from the DFT code's own form of intrinsic atomic orbitals, and bond orders are Wiberg–Mayer indices in similar orbitals.", "spin_orbit_coupling": "Its shift is that of self-consistent two-component PBE0, in a triple-zeta basis with spin–orbit core potentials on heavy atoms. A light degenerate radical has its first-order lowering instead, and a free F, Cl or Br atom has its hydride's shift plus that lowering (an atom's from the DFT code's built-in PBE atom)."}, "check_against_measurements": "This reaction counts as unchecked, as the check had too few cases like it. On 36 measured main-group bond enthalpies (nearly all to H, halogens or alkyls, and none of them to Ga or In), ωB97M-V is off by a mean of 10 kJ/mol (3.1%), and passes the marks that were set beforehand.", "check_of_the_search": "Of 139 random reactions that were searched again, with 2.5 times the effort and other random starts, 0 of 263 species and 2 of 32 saddles came out over 4 kJ/mol lower. The largest fall in a barrier was 41 kJ/mol (13%). The reaction enthalpies moved by a mean of 0.1 kJ/mol (0.04%). That leaves out 1 whose repeat hadn't ended.", "products_less_reactants": {"enthalpy_at_298_K_kJ_per_mol": {"ωB97M-V": 273.1, "PBE0-D3(BJ)": 257.4, "r²SCAN-D4": 236.0, "ωB97M(2)": 273.3, "CCSD(T)": 268.2}, "agreement": "The 5 values agree on its sign. They span 37 kJ/mol, or 14% of ωB97M-V's.", "its_parts_kJ_per_mol": {"ωB97M-V electronic energy": 286.8, "spin–orbit shift": 0.1, "PBE0-D3(BJ) zero-point energy": -16.9, "heating to 298 K": 3.2}, "PBE0-D3(BJ)_entropy_at_298_K_J_per_mol_K": 145, "ωB97M-V_Gibbs_energy_at_1_bar_kJ_per_mol": {"298 K": 230, "500 K": 199, "700 K": 169}, "D3(BJ)_dispersion's_part_of_PBE0's_value_kJ_per_mol": 4.5}, "the_broken_bond_in_PBE0-D3(BJ)": {"ligand": "Me", "distances_Å": {"In–C": 2.139}, "bond_order": 0.87, "relaxed_force_constant_N_per_m": 200, "ligand's_intrinsic_charge_e": -0.3, "ligand's_Bader_charge_e": -0.35, "electronic_energy_to_part_the_unrelaxed_fragments_kJ_per_mol": 310, "their_relaxation_afterwards_kJ_per_mol": {"the rest": -8, "the ligand": -32}}, "ceilings_on_the_rate": {"method": "A rough ceiling, as no path was searched: the equilibrium constant, times the rate at which the two products would rejoin if every collision of hard spheres 5 Å across did so, and at most kT/h. A barrier to rejoining, a change of spin or the need to line up makes the real rate lower, perhaps by powers of ten. It's the forward rate alone, in the high-pressure limit, so a small molecule at a reactor's pressure can be far slower, and a surface far faster. The rates aren't checked against measurements, and an error of 10 kJ/mol changes one 8-fold at 300 °C. The methods share their entropies, whose error can be tenfold too, and isn't in the spread.", "200 °C": {"log10_of_the_rate_per_s": {"ωB97M-V": -12.4, "PBE0-D3(BJ)": -10.7, "r²SCAN-D4": -8.3, "ωB97M(2)": -12.5, "CCSD(T)": -11.9}, "spread_across_methods_in_powers_of_ten": 4.1, "in_ωB97M-V": {"set_by": "the products' parting", "ΔH_kJ_per_mol": 273, "log10_of_the_prefactor_of_exp(−ΔH/RT)_per_s": 17.7}}, "300 °C": {"log10_of_the_rate_per_s": {"ωB97M-V": -7.2, "PBE0-D3(BJ)": -5.7, "r²SCAN-D4": -3.8, "ωB97M(2)": -7.2, "CCSD(T)": -6.7}, "spread_across_methods_in_powers_of_ten": 3.4, "in_ωB97M-V": {"set_by": "the products' parting", "ΔH_kJ_per_mol": 272, "log10_of_the_prefactor_of_exp(−ΔH/RT)_per_s": 17.6}}, "400 °C": {"log10_of_the_rate_per_s": {"ωB97M-V": -3.5, "PBE0-D3(BJ)": -2.3, "r²SCAN-D4": -0.6, "ωB97M(2)": -3.5, "CCSD(T)": -3.1}, "spread_across_methods_in_powers_of_ten": 2.9, "in_ωB97M-V": {"set_by": "the products' parting", "ΔH_kJ_per_mol": 271, "log10_of_the_prefactor_of_exp(−ΔH/RT)_per_s": 17.5}}}, "species": [{"species": "InMe(NH2)2", "name": "diamido(methyl)indium", "formula": "CH7InN2", "spin": "singlet", "starts_relaxed": {"by the learned potential": 32, "by DFT, until clearly higher": 1}, "in_PBE0-D3(BJ)": {"bonds_to_the_centre": [{"ligand": "Me", "count": 1, "distances_Å": {"In–C": 2.139}, "bond_order": 0.87, "relaxed_force_constant_N_per_m": 200, "ligand's_intrinsic_charge_e": -0.3}, {"ligand": "NH2", "count": 2, "distances_Å": {"In–N": 2.027}, "bond_order": 0.92, "relaxed_force_constant_N_per_m": 232, "ligand's_intrinsic_charge_e": -0.39}], "angles_degrees": {"C–In–N": [124], "N–In–N": [112]}, "centre's_charge_e": {"intrinsic": 1.08, "Bader": 1.47}, "dipole_moment_D": 1.64, "highest_filled_level_eV": -6.55, "orbital_gap_eV": 5.74, "zero_point_energy_kJ_per_mol": 223.4, "entropy_at_298_K_J_per_mol_K": 373, "strongest_harmonic_infrared_bands_[cm⁻¹,km/mol]": [[299, 48], [340, 210], [595, 140], [754, 105], [3688, 22]], "atoms_Å": "In 0.000 0.000 0.000; C -1.362 0.261 1.629; H -0.810 0.318 2.568; H -1.922 1.186 1.501; H -2.058 -0.575 1.684; N 0.884 1.540 -0.978; H 1.008 2.423 -0.508; H 1.686 1.363 -1.564; N 0.314 -1.776 -0.925; H 1.122 -1.894 -1.515; H 0.136 -2.636 -0.431"}}, {"species": "In(NH2)2", "name": "diamidoindium", "formula": "H4InN2", "spin": "doublet", "⟨S²⟩_in_ωB97M-V": 0.757, "starts_relaxed": {"by the learned potential": 32, "by DFT, until clearly higher": 3}, "in_PBE0-D3(BJ)": {"bonds_to_the_centre": [{"ligand": "NH2", "count": 2, "distances_Å": {"In–N": 2.071}, "bond_order": 0.96, "relaxed_force_constant_N_per_m": 181, "ligand's_intrinsic_charge_e": -0.36}], "angles_degrees": {"N–In–N": [111]}, "centre's_charge_e": {"intrinsic": 0.72, "Bader": 1.0}, "centre's_intrinsic_spin_population": 0.63, "dipole_moment_D": 0.92, "highest_filled_level_eV": -5.65, "orbital_gap_eV": 2.71, "zero_point_energy_kJ_per_mol": 128.3, "entropy_at_298_K_J_per_mol_K": 323, "strongest_harmonic_infrared_bands_[cm⁻¹,km/mol]": [[450, 112], [474, 53], [567, 60], [755, 22], [1539, 40]], "atoms_Å": "In 0.000 0.000 0.000; N 0.701 1.558 -1.170; H 1.460 1.320 -1.796; H 1.004 2.357 -0.624; N -1.360 0.677 1.407; H -1.845 -0.047 1.921; H -2.068 1.285 1.008"}}, {"species": "Me", "name": "methyl radical", "formula": "CH3", "smiles": "[CH3]", "spin": "doublet", "⟨S²⟩_in_ωB97M-V": 0.753}], "run_times": ["search over shapes, conformers and spins, with the learned potential OrbMol-v2, 3 runs (4 to 11 atoms): 14 to 67 s each on 4 vCPUs (AMD EPYC).", "PBE0-D3(BJ) relaxations and vibrations, in the DFT code, 3 runs (4 to 11 atoms): 14 to 247 s each on 4 vCPUs (AMD EPYC, Intel Xeon).", "single points in four functionals, with PBE0's charges and bond orders, in the DFT code, 3 runs (4 to 11 atoms): 15 to 57 s each on 4 vCPUs (AMD EPYC).", "PBE0 single points without and with spin–orbit coupling, in the DFT code, 3 runs (4 to 11 atoms): 3 to 41 s each on 4 vCPUs (AMD EPYC).", "CCSD(T) in a triple-zeta basis, and MP2 in a quadruple-zeta one, in the DFT code (11 atoms): 26 s on 16 vCPUs (AMD EPYC).", "CCSD(T) in a triple-zeta basis, and MP2 in a quadruple-zeta one, in the DFT code (7 atoms): 38 s on 8 vCPUs (AMD EPYC).", "CCSD(T) in a triple-zeta basis, and MP2 in a quadruple-zeta one, in the DFT code (4 atoms): 4 s on 4 vCPUs (AMD EPYC).", "PBE0-D3(BJ) single points of the two unrelaxed fragments, in the DFT code (7 atoms): 7 s on 4 vCPUs (AMD EPYC)."]}